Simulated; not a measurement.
{"material": "amorphous SiO₂/largely crystalline HfO₂ with an oxide layer of 50% Hg and 50% Ta", "family": "dipole layers between amorphous silica and largely crystalline hafnia", "design": {"dopant": "Hg", "codopant": "Ta", "share": 50}, "added_cations_1e14_per_cm2": {"Hg": 3.63, "Ta": 3.63}, "method": "Learned potentials made this structure. NEP89 quenched the two films, and PET-MAD relaxed them, and then, with every mass set to 25 u, melted the middle of the stack at 5000 K, held it at 3200 K for 4.5 ps, cooled it to 1400 K in 9 ps and then to 100 K, and relaxed it. r²SCAN at 500 eV (PAW, Γ point, dipole correction) then relaxed it for up to 12 steps, towards 0.12 eV/Å. Atoms tagged 0 stayed where the potentials put them, and those tagged 2 moved as one body. The undoped stacks' and crystalline oxides' values were calculated beforehand in the DFT code, with the same PAW files. A threshold shift is the vacuum step of a blank, which is the same stack with a layer of HfO₂, less this stack's.", "check_against_measurements": "This method missed its check: for six elements, differences between mean shifts were 0.32 V off, where 0.25 was allowed and predicting no change gives 0.44. That supports a large change's direction, and not its size. The other quantities are unchecked. No measured shift was compared for Hg.", "limits": "There is no silicon channel, gate metal or fixed charge, and the layer was put at the interface by hand. The potentials have no explicit long-range electrostatics. PET-MAD's energies favour large dipoles more than r²SCAN's do, so it probably exaggerates differences between layers. The slab's free faces can set its gap. The melt's height is fixed by an assumed volume for each oxide, which the added thickness mostly repeats.", "note": "This is one small glass. Its step scatters from glass to glass by 0.6 to 1.2 V, depending on the layer, so only the mean of many is a prediction. A state's shares are as the DFT code divides it among the atoms, and another division would give other shares.", "zero_of_the_shifts": "The blank only adds HfO₂ to HfO₂, which should shift nothing, yet its vacuum step lies 0.26 ± 0.05 V from that of the stack with no layer, for an unknown cause. So the zero of these shifts is unsure by about that much, and those from the blank were mostly more negative than the measured ones.", "r2SCAN": {"vacuum_step_hafnia_less_silica_eV": -1.78, "slab_gap_eV": 0.376, "highest_filled_state_shares": {"Si": 0.03, "O": 0.91, "Hf": 0.01, "Ta": 0.01, "Hg": 0.04}, "lowest_empty_state_shares": {"Si": 0.01, "O": 0.74, "Hf": 0.02, "Ta": 0.02, "Hg": 0.22}, "threshold_shift_V": -0.072, "largest_force_left_eV_per_angstrom": 0.105, "dopants": {"Hg": {"effective_coordination_number": 2.35, "oxygen_bond_angstrom": 2.184, "share_of_its_oxygens_on_Si": 0.14, "share_of_its_oxygens_on_Hf": 0.71}, "Ta": {"effective_coordination_number": 5.05, "oxygen_bond_angstrom": 1.943, "share_of_its_oxygens_on_Si": 0.28, "share_of_its_oxygens_on_Hf": 0.61}}, "Si_O_Si_bridges": 44, "oxygens_on_one_Si": 10, "O_O_bonds": 0}, "structure_from_the_learned_potentials": {"cell_angstrom": [10.5, 10.5, 29.0], "elements": "Si Si Si O O O O O Si O O O O O O O O O Si O Si O O O Si O O O O O Si O Si O O Si Si O Si Si Si O O O Si O O O Si O O Si O Si Si O O O O O O O O Si O O O Si Si O Si Si Hf O O Hf Hf O Hf O O O O O O Hf O Hf O Hf Hf O O Hf Hf O O O O Hf O O Hf O O O O Hf Hf Hf O Hf O O O O O Hf O O O O O Hf O Hf Hf O Hf O O O Hf O Hf O O O O O Hf O O O O Ta O Ta O O O O O O O O Ta O Hg O O Hg Hg O Hg Ta", "tags": "1010001100100101101101001010101101011000111101100110110100011001010110001221222122211212222212121222111211211122111121211121212211112222212111211111111111111111111111", "positions_angstrom": [[5.046, 7.949, 11.1], [5.356, 6.507, 5.688], [5.519, 1.612, 9.056], [4.18, 5.397, 5.527], [1.628, 4.806, 5.455], [1.114, 8.47, 7.622], [4.697, 2.306, 10.24], [5.12, 3.879, 12.116], [8.049, 5.33, 5.9], [6.78, 2.412, 8.353], [0.334, 1.086, 12.363], [6.089, 2.103, 5.836], [2.906, 4.525, 7.751], [2.996, 1.989, 12.141], [0.042, 10.028, 5.823], [0.126, 4.769, 11.766], [5.343, 6.543, 11.846], [6.75, 5.894, 5.095], [2.875, 5.597, 8.982], [5.925, 9.116, 11.814], [1.043, 8.726, 6.03], [5.568, 7.939, 9.566], [2.514, 9.02, 5.471], [9.442, 9.755, 8.156], [0.449, 1.87, 9.316], [4.476, 9.098, 7.374], [3.432, 8.112, 10.981], [7.927, 3.803, 6.408], [2.273, 9.976, 12.128], [8.487, 1.21, 6.605], [0.282, 4.732, 10.195], [1.622, 1.057, 10.077], [0.017, 8.71, 8.78], [3.749, 4.998, 15.948], [3.513, 2.834, 5.814], [1.84, 0.96, 11.688], [9.307, 1.335, 11.78], [0.571, 7.324, 5.369], [4.574, 1.642, 6.187], [4.758, 7.742, 8.208], [4.605, 2.341, 11.943], [9.556, 1.707, 10.202], [6.23, 0.312, 9.781], [5.703, 1.148, 12.259], [0.358, 5.767, 5.808], [0.855, 3.404, 9.465], [0.903, 8.982, 10.111], [5.62, 6.753, 7.271], [9.351, 6.058, 8.334], [1.445, 5.806, 9.73], [9.298, 4.967, 9.508], [4.083, 9.208, 5.793], [3.939, 5.155, 10.114], [4.908, 6.132, 16.455], [9.804, 0.37, 7.027], [9.576, 7.45, 9.096], [4.896, 7.964, 5.069], [0.142, 5.61, 7.429], [4.504, 1.344, 7.792], [8.794, 2.356, 12.953], [3.113, 5.384, 12.666], [0.369, 1.413, 7.732], [4.37, 0.25, 5.37], [4.369, 5.234, 11.689], [9.456, 5.36, 5.073], [1.166, 7.546, 12.288], [3.315, 7.041, 8.374], [1.909, 8.589, 11.352], [6.527, 0.066, 11.365], [8.207, 6.273, 7.22], [3.06, 4.377, 6.128], [7.349, 2.369, 6.817], [6.433, 7.663, 18.658], [9.871, 5.148, 23.875], [6.374, 7.955, 23.93], [8.187, 10.253, 19.742], [1.125, 9.106, 23.499], [9.873, 10.398, 23.876], [8.122, 3.856, 23.504], [4.601, 3.628, 18.211], [1.123, 7.637, 22.109], [1.121, 5.112, 21.917], [2.872, 5.149, 23.871], [8.108, 6.394, 18.434], [9.843, 2.228, 16.117], [2.873, 1.273, 22.401], [3.097, 10.169, 15.815], [8.125, 9.106, 23.504], [6.37, 2.706, 23.931], [6.372, 1.27, 22.406], [1.122, 3.857, 23.499], [8.12, 2.385, 22.117], [2.799, 3.809, 19.982], [2.874, 6.523, 22.401], [8.217, 4.94, 19.843], [4.631, 10.362, 21.918], [6.448, 9.073, 20.125], [2.874, 7.959, 23.926], [4.628, 5.113, 21.919], [4.623, 3.856, 23.501], [9.699, 9.499, 16.176], [2.846, 6.259, 20.261], [1.172, 10.173, 19.695], [8.124, 7.636, 22.115], [6.471, 7.039, 16.549], [8.127, 0.186, 11.727], [8.122, 5.109, 21.921], [3.24, 8.763, 17.211], [1.287, 5.755, 13.152], [2.872, 2.388, 18.559], [4.625, 7.637, 22.113], [9.871, 1.27, 22.403], [9.847, 6.16, 20.42], [1.101, 1.157, 18.3], [0.71, 3.836, 14.138], [6.3, 6.35, 20.286], [8.122, 10.36, 21.921], [6.306, 2.35, 18.525], [6.372, 5.147, 23.878], [9.887, 0.998, 20.222], [6.456, 3.836, 19.912], [9.847, 3.705, 19.806], [1.121, 10.362, 21.917], [9.916, 2.362, 18.304], [9.876, 7.958, 23.927], [4.683, 10.191, 19.806], [4.626, 9.106, 23.501], [1.121, 2.385, 22.11], [1.087, 5.19, 19.757], [9.963, 8.995, 19.572], [6.435, 1.067, 20.246], [8.166, 3.995, 17.784], [6.374, 6.52, 22.405], [4.623, 2.387, 22.111], [9.872, 6.521, 22.402], [6.373, 10.396, 23.88], [2.874, 10.399, 23.869], [8.047, 8.908, 18.096], [2.871, 2.709, 23.925], [2.822, 1.038, 20.296], [4.536, 4.996, 19.778], [0.51, 6.526, 18.268], [9.873, 2.708, 23.928], [5.05, 9.075, 18.017], [6.093, 2.259, 16.505], [9.592, 3.153, 14.528], [1.166, 8.916, 17.676], [4.589, 3.219, 15.818], [6.034, 4.875, 15.984], [1.146, 3.788, 18.04], [1.181, 6.465, 14.949], [8.57, 4.611, 15.023], [3.976, 7.422, 16.033], [2.942, 9.178, 19.385], [4.824, 6.238, 18.154], [9.18, 6.886, 16.279], [9.921, 8.02, 17.728], [3.07, 2.403, 16.51], [5.316, 0.296, 14.92], [8.15, 1.279, 18.33], [4.59, 2.424, 14.138], [1.032, 10.251, 15.581], [1.362, 5.073, 16.391], [4.596, 1.157, 18.482], [7.634, 9.863, 15.653], [7.849, 5.558, 16.585]]}, "structure_after_r2SCAN": {"cell_angstrom": [10.5, 10.5, 29.0], "elements": "Si Si Si O O O O O Si O O O O O O O O O Si O Si O O O Si O O O O O Si O Si O O Si Si O Si Si Si O O O Si O O O Si O O Si O Si Si O O O O O O O O Si O O O Si Si O Si Si Hf O O Hf Hf O Hf O O O O O O Hf O Hf O Hf Hf O O Hf Hf O O O O Hf O O Hf O O O O Hf Hf Hf O Hf O O O O O Hf O O O O O Hf O Hf Hf O Hf O O O Hf O Hf O O O O O Hf O O O O Ta O Ta O O O O O O O O Ta O Hg O O Hg Hg O Hg Ta", "tags": "1010001100100101101101001010101101011000111101100110110100011001010110001221222122211212222212121222111211211122111121211121212211112222212111211111111111111111111111", "positions_angstrom": [[5.036, 7.962, 11.1], [5.356, 6.507, 5.688], [5.51, 1.623, 9.049], [4.18, 5.397, 5.527], [1.628, 4.806, 5.455], [1.114, 8.47, 7.622], [4.683, 2.302, 10.232], [5.208, 3.902, 12.009], [8.049, 5.33, 5.9], [6.78, 2.412, 8.353], [0.258, 1.121, 12.312], [6.089, 2.103, 5.836], [2.906, 4.525, 7.751], [2.896, 2.062, 11.974], [0.042, 10.028, 5.823], [0.161, 4.772, 11.786], [5.33, 6.563, 11.856], [6.75, 5.894, 5.095], [2.888, 5.597, 8.965], [5.903, 9.123, 11.823], [1.043, 8.726, 6.03], [5.554, 7.94, 9.574], [2.514, 9.02, 5.471], [9.442, 9.755, 8.156], [0.441, 1.855, 9.282], [4.476, 9.098, 7.374], [3.42, 8.148, 11.011], [7.927, 3.803, 6.408], [2.218, 10.018, 12.155], [8.487, 1.21, 6.605], [0.302, 4.728, 10.189], [1.556, 0.963, 10.026], [0.017, 8.71, 8.78], [3.26, 4.9, 15.585], [3.513, 2.834, 5.814], [1.786, 0.979, 11.626], [9.248, 1.312, 11.634], [0.571, 7.324, 5.369], [4.574, 1.642, 6.187], [4.758, 7.742, 8.208], [4.57, 2.368, 11.951], [9.511, 1.653, 10.078], [6.209, 0.3, 9.756], [5.67, 1.142, 12.228], [0.358, 5.767, 5.808], [0.871, 3.368, 9.537], [0.886, 8.946, 10.136], [5.62, 6.753, 7.271], [9.351, 6.058, 8.334], [1.471, 5.792, 9.756], [9.324, 4.969, 9.522], [4.083, 9.208, 5.793], [3.985, 5.171, 10.066], [4.521, 6.066, 16.01], [9.804, 0.37, 7.027], [9.582, 7.446, 9.1], [4.896, 7.964, 5.069], [0.142, 5.61, 7.429], [4.504, 1.344, 7.792], [8.709, 2.483, 12.631], [3.114, 5.345, 12.578], [0.369, 1.413, 7.732], [4.37, 0.25, 5.37], [4.418, 5.229, 11.623], [9.456, 5.36, 5.073], [1.174, 7.596, 12.354], [3.315, 7.041, 8.374], [1.905, 8.624, 11.364], [6.486, 0.067, 11.335], [8.207, 6.273, 7.22], [3.06, 4.377, 6.128], [7.349, 2.369, 6.817], [6.021, 7.589, 18.212], [9.498, 5.044, 23.409], [6.001, 7.851, 23.464], [7.776, 10.165, 19.305], [0.751, 9.002, 23.033], [9.5, 10.294, 23.41], [7.748, 3.752, 23.038], [4.236, 3.529, 17.756], [0.75, 7.532, 21.643], [0.748, 5.008, 21.451], [2.498, 5.045, 23.405], [7.786, 6.401, 17.963], [9.499, 2.205, 15.717], [2.5, 1.169, 21.935], [2.663, 9.997, 15.449], [7.751, 9.001, 23.038], [5.996, 2.602, 23.465], [5.998, 1.165, 21.94], [0.749, 3.752, 23.033], [7.747, 2.281, 21.651], [2.467, 3.65, 19.571], [2.5, 6.419, 21.935], [7.843, 4.888, 19.363], [4.258, 10.258, 21.452], [6.055, 8.973, 19.671], [2.5, 7.855, 23.46], [4.255, 5.009, 21.453], [4.25, 3.752, 23.035], [9.27, 9.507, 15.786], [2.456, 6.135, 19.763], [0.768, 10.053, 19.287], [7.75, 7.532, 21.649], [6.092, 6.948, 16.13], [8.099, 0.154, 11.696], [7.748, 5.005, 21.455], [2.792, 8.532, 16.777], [1.328, 5.783, 13.082], [2.535, 2.234, 18.118], [4.252, 7.533, 21.647], [9.497, 1.166, 21.938], [9.526, 6.085, 19.901], [0.732, 1.032, 17.843], [0.57, 4.114, 14.271], [5.936, 6.24, 19.791], [7.749, 10.256, 21.455], [5.944, 2.249, 18.114], [5.999, 5.042, 23.412], [9.514, 0.892, 19.748], [6.1, 3.749, 19.465], [9.47, 3.606, 19.315], [0.748, 10.258, 21.451], [9.544, 2.203, 17.898], [9.502, 7.854, 23.461], [4.264, 10.07, 19.349], [4.253, 9.002, 23.036], [0.747, 2.281, 21.644], [0.758, 5.0, 19.37], [9.543, 8.894, 19.086], [6.063, 0.956, 19.783], [7.727, 3.986, 17.332], [6.001, 6.416, 21.939], [4.25, 2.283, 21.646], [9.499, 6.417, 21.937], [6.0, 10.292, 23.414], [2.501, 10.295, 23.404], [7.604, 8.882, 17.605], [2.497, 2.605, 23.459], [2.444, 0.892, 19.821], [4.171, 4.883, 19.331], [0.034, 6.16, 17.715], [9.5, 2.604, 23.462], [4.595, 8.94, 17.585], [5.756, 2.128, 16.096], [9.433, 3.252, 14.209], [0.717, 8.63, 17.198], [4.272, 3.092, 15.453], [5.567, 4.803, 15.52], [0.892, 3.694, 17.599], [1.127, 6.692, 14.942], [8.193, 4.543, 14.611], [3.688, 7.356, 15.483], [2.501, 9.048, 18.905], [4.37, 6.178, 17.696], [8.8, 6.825, 15.775], [9.397, 8.009, 17.209], [2.739, 2.228, 16.062], [4.738, -0.162, 14.706], [7.786, 1.207, 17.889], [4.365, 2.483, 13.752], [0.619, 10.216, 15.163], [1.213, 5.231, 16.269], [4.246, 1.048, 18.042], [7.232, 9.893, 15.163], [7.454, 5.504, 16.132]]}, "run_times": ["melt and quench of 2 cells with the learned potential PET-MAD, 64 runs (166 atoms): 2,967 to 5,848 s each on 4 vCPUs (AMD EPYC, Intel Xeon).", "r²SCAN relaxation, 120 runs (166 atoms): 178 to 1,209 s each on 16 vCPUs (AMD EPYC, Intel Xeon).", "HSE06 single point, 3 runs (166 atoms): 631 to 930 s each on 16 vCPUs (AMD EPYC, Intel Xeon)."]}